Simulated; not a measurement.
{"formula": "C10H8ClN3O2", "space_group": "P-1", "property": "orbital make-up of the electronic states", "method": {"name": "r²SCAN+rVV10, with Löwdin's projections of the states", "program": "our DFT code", "known_error": "In our tests on 61 crystals, our DFT code and VASP agreed within 0.05 eV on a centre and 1 point on a share nine times in ten, but another choice of orbitals often changes a share by 10 to 60% of itself, and typically moves a centre by 0.1 eV, or by 0.3 for an early metal's d and 0.7 for a metal's p."}, "notes": ["Our DFT code projects the states on free atoms' orbitals, made orthogonal by Löwdin's method, and our own script averages over energy, so counts and shares are approximate.", "A shell's centre is the mean energy of the middle 80% of its filled states, over all its element's atoms, and its marks are the means around their 10% and 90% points. Its count includes its share of the bonds, so a formally empty shell has one too.", "Energies are from the valence-band top, and states are counted down to −12 eV. A shell may have gaps between its marks, so its centre is a mean and needn't be a level. Weight in a distant band can pull a mark far out, and the centre too.", "The shares of the highest filled and the lowest empty state are means over any states that are degenerate with them. Those within 0.3 eV can differ, since a flatter band nearby can outweigh that state.", "The rest of the states lies in shells that aren't named, such as most elements' outer s, or in no orbital, as between the atoms."], "caution": "Some of these results are doubtful; see the notes after them.", "structure": {"cell": {"a": 7.378, "b": 7.845, "c": 9.273, "alpha": 99.39, "beta": 102.54, "gamma": 96.93}, "sites": [["C", "2i", 0.0105, 0.1616, 0.2533], ["C", "2i", 0.0473, 0.7111, 0.8262], ["C", "2i", 0.0698, 0.0136, 0.8012], ["C", "2i", 0.1832, 0.7609, 0.9611], ["C", "2i", 0.2041, 0.0631, 0.9362], ["C", "2i", 0.2606, 0.9371, 0.0189], ["C", "2i", 0.3103, 0.6438, 0.5874], ["C", "2i", 0.3337, 0.4778, 0.6398], ["C", "2i", 0.333, 0.9323, 0.5668], ["C", "2i", 0.4078, 0.8149, 0.6614], ["H", "2i", 0.0108, 0.4258, 0.2175], ["H", "2i", 0.0261, 0.1119, 0.7378], ["H", "2i", 0.1172, 0.1988, 0.3585], ["H", "2i", 0.2172, 0.3746, 0.5797], ["H", "2i", 0.266, 0.1989, 0.9806], ["H", "2i", 0.3414, 0.4961, 0.7604], ["H", "2i", 0.4327, 0.8902, 0.216], ["H", "2i", 0.465, 0.4361, 0.623], ["O", "2i", 0.2044, 0.8304, 0.447], ["O", "2i", 0.3694, 0.0909, 0.5822], ["N", "2i", 0.1917, 0.6485, 0.4628], ["N", "2i", 0.3922, 0.9843, 0.1568], ["N", "2i", 0.466, 0.1478, 0.2101], ["Cl", "2i", 0.2604, 0.6031, 0.0608]], "relaxed_in": "r²SCAN+rVV10", "starting_structure": "a measured one from the Crystallography Open Database"}, "values": {"filled_shells": {"C 2p": {"electrons_per_atom": 2.6, "centre_eV": -5.14, "lower_mark_eV": -9.5, "upper_mark_eV": -1.3}, "H 1s": {"electrons_per_atom": 0.6, "centre_eV": -5.62, "lower_mark_eV": -9.8, "upper_mark_eV": -3.3}, "O 2p": {"electrons_per_atom": 4.4, "centre_eV": -4.4, "lower_mark_eV": -8.4, "upper_mark_eV": -1.1}, "N 2p": {"electrons_per_atom": 3.2, "centre_eV": -5.2, "lower_mark_eV": -10.6, "upper_mark_eV": -1.0}, "Cl 3p": {"electrons_per_atom": 5.1, "centre_eV": -3.64, "lower_mark_eV": -6.8, "upper_mark_eV": -1.8}}, "shares_within_0.3_eV_of_the_valence_band_top_percent": {"C 2p": 58, "N 2p": 29, "O 2p": 8, "Cl 3p": 4, "the rest": 1}, "shares_within_0.3_eV_of_the_conduction_band_bottom_percent": {"N 2p": 51, "C 2p": 36, "O 2p": 9, "H 1s": 1, "the rest": 3}, "shares_of_the_highest_filled_state_percent": {"C 2p": 55, "N 2p": 34, "O 2p": 7, "Cl 3p": 3, "the rest": 1}, "shares_of_the_lowest_empty_state_percent": {"N 2p": 52, "C 2p": 35, "O 2p": 9, "Cl 3p": 1, "the rest": 3}}, "ground_state": {"method": "r²SCAN+rVV10", "program": "our DFT code", "energy_above_hull_meV_per_atom": 376, "magnetic_order": "none"}, "notes_on_the_results": {"notes": ["What a shell has below the lowest energy that is counted, as in the 2s bands of N, O and F, is left out, so its count can be short. That limit may run through a band here, so the marks and centres of N 2p may depend on it.", "The remaining notes are on the crystal's structure and ground state.", "Its volume ends 6% smaller than in the measured structure from which it began. The calculation leaves out thermal and zero-point expansion.", "In our tests on crystals of molecules, so narrow a gap in r²SCAN+rVV10 was typically 25 to 40% narrower than HSE06's, which may itself be too narrow."]}, "run_times": {"this_property": ["Our DFT code, r²SCAN+rVV10 single point with density of states (48 atoms, 48 k-points, 448-point k-mesh for the density of states): 2.1 min on 16 vCPUs (AMD EPYC)."]}}